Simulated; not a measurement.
{"formula": "Nb2IrGa", "space_group": "Pmmm", "property": "orbital make-up of the electronic states", "method": {"name": "r²SCAN, with Löwdin's projections of the states", "program": "our DFT code", "known_error": "In our tests on 61 crystals, our DFT code and VASP agreed within 0.05 eV on a centre and 1 point on a share nine times in ten, but another choice of orbitals often changes a share by 10 to 60% of itself, and typically moves a centre by 0.1 eV, or by 0.3 for an early metal's d and 0.7 for a metal's p."}, "notes": ["Our DFT code projects the states on free atoms' orbitals, made orthogonal by Löwdin's method, and our own script averages over energy, so counts and shares are approximate.", "A shell's centre is the mean energy of the middle 80% of its filled states, over all its element's atoms, and its marks are the means around their 10% and 90% points. Its count includes its share of the bonds, so a formally empty shell has one too.", "Energies are from the Fermi level, and states are counted down to −12 eV, or −17 for Nb 4d, Ga 4s and Ga 4p. A shell may have gaps between its marks, so its centre is a mean and needn't be a level. Weight in a distant band can pull a mark far out, and the centre too.", "Densities of states are of both spins, and are converged to about 5%, except beside narrow peaks and in dips. Those at the Fermi level are averaged over about 0.1 eV, so beside a steep edge they take in its tail.", "The rest of the states lies in shells that aren't named, such as most elements' outer s, or in no orbital, as between the atoms. Most metals' empty p shells aren't projected on, so their neighbours' counts and shares take in part of that weight.", "These states are calculated without spin–orbit coupling, which would split Ir 5d."], "values": {"filled_shells": {"Nb 4d": {"electrons_per_atom": 4.3, "centre_eV": -2.55, "lower_mark_eV": -5.5, "upper_mark_eV": -0.6}, "Ir 5d": {"electrons_per_atom": 7.8, "centre_eV": -3.38, "lower_mark_eV": -5.0, "upper_mark_eV": -1.4}, "Ga 4s": {"electrons_per_atom": 1.0, "centre_eV": -7.4, "lower_mark_eV": -9.3, "upper_mark_eV": -3.1}, "Ga 4p": {"electrons_per_atom": 2.3, "centre_eV": -3.45, "lower_mark_eV": -6.9, "upper_mark_eV": -1.0}}, "states_at_the_fermi_level_per_eV_per_atom": 0.54, "mean_states_per_eV_per_atom_in_ranges_from_the_fermi_level": {"−1.5 to 0 eV": 0.75, "−0.3 to 0 eV": 0.52, "0 to 0.3 eV": 0.59, "0 to 1.5 eV": 0.58}, "shares_at_the_fermi_level_percent": {"Nb 4d": 66, "Ir 5d": 15, "Ga 4p": 8, "Ga 4s": 3, "the rest": 8}, "states_at_the_fermi_level_per_eV_per_atom_of_its_element": {"Nb 4d": 0.71, "Ir 5d": 0.32, "Ga 4s": 0.055, "Ga 4p": 0.18}}, "structure": {"cell": {"a": 2.855, "b": 4.054, "c": 5.514}, "sites": [["Nb", "2q", 0, 0, 0.2458], ["Ir", "1f", 0.5, 0.5, 0], ["Ga", "1h", 0.5, 0.5, 0.5]], "relaxed_in": "r²SCAN", "starting_structure": "a calculated one from the Alexandria database"}, "ground_state": {"method": "r²SCAN", "program": "our DFT code", "energy_above_hull_meV_per_atom": 62, "magnetic_order": "none"}, "notes_on_the_results": {"notes": ["Within 1.5 eV of the Fermi level the density of states, per eV and atom and averaged over about 0.1 eV, is highest (0.96) at −1.10 eV. Within 1.5 eV of the Fermi level it is lowest (0.49) at −0.25 eV."]}, "run_times": {"this_property": ["Our DFT code, r²SCAN single point with density of states (4 atoms, 756 k-points, 4,416-point k-mesh for the density of states): 20 s on 4 vCPUs (AMD EPYC)."]}}